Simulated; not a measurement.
{"formula": "Ba2MgZn7", "space_group": "P-4m2", "property": "plasma frequency and Fermi velocity", "method": {"name": "r²SCAN", "program": "The DFT code and BoltzTraP2 26.3.1", "known_error": "In our tests on 28 metals, its plasma frequencies missed the measured ones by 13% in the median and were mostly too high, most of all in the magnets Fe and FeSn, at 1.7 and 2.6 times the measured."}, "notes": ["BoltzTraP2 interpolated the bands from 594 irreducible k-points. The sums over the Fermi surface are at 300 K, without spin–orbit coupling. The plasma frequency is Drude's, unscreened. All electrons are taken to have one mean free path λ, which isn't calculated. Correlations that make electrons heavier are left out."], "structure": {"cell": {"a": 4.458, "c": 11.511}, "sites": [["Ba", "2g", 0, 0.5, 0.2621], ["Mg", "1a", 0, 0, 0], ["Zn", "1b", 0.5, 0.5, 0], ["Zn", "1c", 0.5, 0.5, 0.5], ["Zn", "1d", 0, 0, 0.5], ["Zn", "2g", 0, 0.5, 0.6145], ["Zn", "2g", 0, 0.5, 0.8624]], "relaxed_in": "r²SCAN", "starting_structure": "a calculated one from the Alexandria database"}, "values": {"plasma_frequency_eV": 4.74, "rms_fermi_velocity_1e5_m_per_s": 5.09, "resistivity_times_mean_free_path_1e-16_ohm_m2": 12.7, "lowest_plasma_frequency_eV": 4.09, "highest_plasma_frequency_eV": 5.03, "resistivity_times_mean_free_path_along_best_axis_1e-16_ohm_m2": 10.9, "resistivity_times_mean_free_path_along_worst_axis_1e-16_ohm_m2": 19.2}, "ground_state": {"method": "r²SCAN", "program": "dft", "energy_above_hull_meV_per_atom": 62, "magnetic_order": "none"}, "notes_on_the_results": {"notes": ["The plasma frequency is 5.03 eV in the ab plane and 4.09 along c, with a root mean square of 4.74. On their own k-mesh, these sums have 0.76 states per eV and atom at the Fermi level.", "The resistivity times λ is 10.9 × 10⁻¹⁶ Ω m² in the ab plane and 19.2 along c, with a harmonic mean of 12.7."]}, "run_times": {"this_property": ["r²SCAN single point with band energies (10 atoms, 196 k-points, bands at 45 k-points): 25 s on 4 vCPUs (AMD EPYC).", "r²SCAN single point with band energies, 6 runs (10 atoms, 196 k-points): from 9 s (bands at 105 k-points) to 50 s (bands at 320 k-points) on 16 vCPUs, summing to 2.4 min.", "BoltzTraP2, band interpolation and Boltzmann transport, 4 runs (10 atoms): from 5 s (7 bands, 45 irreducible k-points) to 9 s (8 bands, 594 irreducible k-points) on 4 vCPUs (Intel Xeon), summing to 26 s.", "Together these used 42 vCPU-minutes."]}}